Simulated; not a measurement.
{"title": "Ligand exchange on a hydrogen-ended face, on Si(100)-(2×1), with one H on each dimer atom: SiMe₃Cl binds at Si–H and loses Cl as HCl", "sort": "ligand exchange on a hydrogen-ended face", "process": "Steps of this sort occur in an inhibitor's adsorption for area-selective deposition. These molecules and this surface are one of many combinations that were calculated for comparison, and need not be a working process.", "equation": "Si–H* + SiMe₃Cl → Si–SiMe₃* + HCl", "notation": "A star marks what is bound to the surface. Me is methyl.", "surface": "Si(100)-(2×1), with one H on each dimer atom", "molecules": ["SiMe₃Cl, chlorotrimethylsilane", "HCl, hydrogen chloride"], "series": [{"series": "on several surfaces: SiMe₃Cl binds at X–H and loses Cl as HCl", "what_changes": "the surface", "here": "Si(100)-(2×1), with one H on each dimer atom"}, {"series": "on Si(100)-(2×1), with one H on each dimer atom: SiMe₃L binds at Si–H and loses L as HL", "what_changes": "the ligand L", "here": "Cl"}, {"series": "on Si(100)-(2×1), with one H on each dimer atom: a precursor of Si binds at Si–H and loses Cl as HCl", "what_changes": "the rest of the precursor", "here": "SiMe₃Cl"}], "method": {"slab": "The slab was cut from the bulk crystal, with 7 atomic layers and an H-capped back. The lowest 2 layers and their H are held. The cell has r²SCAN+rVV10's own lattice constants. This is the flat monohydride, whereas a wafer that was last cleaned in HF is rougher and richer in H. For this record DFT relaxed all but the 32 held atoms of the slab's 80 (Si₅₆H₂₄), in a periodic cell of 10.87 by 10.87 Å at 90° (1.18 nm²) that is 27.5 Å high.", "dft": "Plane-wave PAW DFT in our DFT code, with a cutoff of 510 eV (around which the plane waves fade out), a 2×2 mesh of k-points shifted from Γ by 0.5 and 0.5 of a step, Gaussian smearing of 0.01 eV and a dipole correction. Each gas is one molecule in a box, at the same cutoff. Structures were converged on r²SCAN+rVV10's own forces, to 0.03 eV/Å unless a doubt says otherwise, by our optimiser, in which a learned potential only chooses the next point. Each energy is then a single point with a search for lower electronic states, magnetic ones included. The values in HSE06-D3(BJ), rev-vdW-DF2, RPBE and ωB97M-V are such single points on r²SCAN+rVV10's structures, and not those methods' own minima or saddles. RPBE has no dispersion term, so can put a state that dispersion binds, as it does a large adsorbed molecule, far too high.", "search": "Paths were searched with the potential PET-MAD (PET-MAD-S 1.6, learned from r²SCAN without spin), with D3(BJ) added. From 1 choice of reacting atoms it relaxed 222 poses with the bonds half made, tried to climb from 32 of them to saddles, and drove the bonds from 20 other starts, and found 38 paths, repeats included. A second learned potential made 140 further searches for saddles and relaxed 200 poses of the adsorbed gas. One of the lowest paths was then tried in DFT. Each saddle has a negative curvature in DFT, and was followed down on both sides. A lower path, or another reaction altogether, may exist. Any barrier between the gas and the path's start wasn't searched for in DFT.", "clusters": "A value “on a cluster” is the slab's in ωB97M-V, plus the named method's less ωB97M-V's on C3H19ClSi5, which is cut from each structure around the reacting atoms, with H on its 8 cut bonds. A gas is its own cluster. Those runs are our DFT code's, all-electron and scalar-relativistic, with the functionals in x2c-TZVPPall with added diffuse functions, and with no counterpoise correction. CCSD(T) is on restricted Hartree–Fock orbitals, with a frozen core and frozen natural orbitals, in x2c-TZVPPall, and MP2 adds the step to x2c-QZVPPall with diffuse functions, without extrapolating. Whatever the cluster leaves out, such as most of a molecule's binding by dispersion, stays the hybrid's. As a test of the cut, the change from r²SCAN+rVV10 to ωB97M-V in the barrier differs by 0.09 eV between cluster and slab, or 5% of that value.", "zero_point_terms": "They are harmonic, from the vibrations of 20 atoms at and around the reacting bonds, with all the others held. Each is for r²SCAN+rVV10's own states, and needn't suit a method whose value is between others.", "warnings": "The optimiser's points go through the program's interface for dynamics, which can warn of a trajectory's energy whenever the search jumps to an unrelated structure. A real change of electronic state at a given structure shows against its single point, and is then listed as a doubt."}, "known_errors": ["This sort of step hasn't been checked against measurements. Where 17 of our saddles' energies from the gas were set against experiments, mostly for small molecules on silicon and metals, r²SCAN+rVV10 was off by 0.38 eV on average (70% of their mean size), and too low in 16. On the same structures the error was 0.30 eV (55%) in rev-vdW-DF2, 0.28 eV (51%) in RPBE.", "In 97 random steps of this kind, searched with one potential, a second search with twice the tries found a path more than 0.1 eV lower, or one with no barrier, in 16, where barriers averaged 0.9 eV. Three slower ones hadn't ended, and neither search can find a mechanism that wasn't among its routes.", "On our structures, mostly of non-metals, VASP's single points repeated 133 of r²SCAN+rVV10's barriers to 0.008 eV on average (1% of their mean size), and 159 reaction energies to 0.012 eV (1%). A finer k-mesh moved such values by under 0.01 eV on average (under 1%), and by 0.17 eV at most.", "Energies are electronic ones, extrapolated to no smearing, with no zero-point, thermal or entropy terms and no spin–orbit coupling. They hold for this slab and coverage, and the slab's size wasn't varied for this case."], "reacting_bonds": {"site_and_mechanism": "at a SiH bonded to three Si, with that group's own hydrogen", "bonds_to_form": ["H79–Cl94", "Si81–Si55"], "bonds_to_break": ["Si55–H79", "Si81–Cl94"]}, "outcome": "Two saddles were found on the path.", "values": [{"quantity": "barrier", "definition": "The energy of saddle 2 less that of the path's start. It's the path's largest rise from a minimum to a later saddle.", "eV": {"r²SCAN+rVV10": 1.85, "CCSD(T) on a cluster": 2.08, "HSE06-D3(BJ)": 1.83, "rev-vdW-DF2": 1.72, "RPBE": 2.31, "ωB97M-V": 2.07}, "agreement": "The slab's 4 methods with dispersion span 0.35 eV, or 19% of r²SCAN+rVV10's value.", "zero_point_term_to_add_eV": {"r²SCAN+rVV10": -0.07}}, {"quantity": "saddle's energy from the gas", "definition": "The energy of saddle 2 less that of the reactants apart. It's negative where the saddle lies below the gas's level.", "eV": {"r²SCAN+rVV10": 1.56, "CCSD(T) on a cluster": 1.7, "HSE06-D3(BJ)": 1.4, "rev-vdW-DF2": 1.42, "RPBE": 2.6, "ωB97M-V": 1.67}, "agreement": "The slab's 4 methods with dispersion agree on the sign, and span 0.27 eV, or 17% of r²SCAN+rVV10's value. RPBE, without dispersion, has the same sign as r²SCAN+rVV10.", "zero_point_term_to_add_eV": {"r²SCAN+rVV10": -0.05}}, {"quantity": "reverse barrier", "definition": "The energy of saddle 2 less that of the path's end. It's the largest such rise on the way back from the path's end.", "eV": {"r²SCAN+rVV10": 0.73, "CCSD(T) on a cluster": 1.0, "HSE06-D3(BJ)": 0.85, "rev-vdW-DF2": 0.67, "RPBE": 0.84, "ωB97M-V": 0.92}, "agreement": "The slab's 4 methods with dispersion span 0.25 eV, or 34% of r²SCAN+rVV10's value.", "zero_point_term_to_add_eV": {"r²SCAN+rVV10": -0.06}}, {"quantity": "largest rise", "definition": "Each method's own largest rise from one state to a later one, between the reactants and the products, among the states that it calculated. In r²SCAN+rVV10 it's from the path's start to saddle 2.", "eV": {"r²SCAN+rVV10": 1.85, "CCSD(T) on a cluster": 2.08, "HSE06-D3(BJ)": 1.83, "rev-vdW-DF2": 1.72, "RPBE": 2.6, "ωB97M-V": 2.07}, "agreement": "The slab's 4 methods with dispersion span 0.35 eV, or 19% of r²SCAN+rVV10's value.", "zero_point_term_to_add_eV": {"r²SCAN+rVV10": -0.07}}, {"quantity": "adsorption energy", "definition": "The energy of the path's start less that of the reactants apart. It's negative where the gas binds, before it reacts. Only places near the reacting sites were searched.", "eV": {"r²SCAN+rVV10": -0.29, "CCSD(T) on a cluster": -0.38, "HSE06-D3(BJ)": -0.43, "rev-vdW-DF2": -0.31, "RPBE": 0.29, "ωB97M-V": -0.39}, "agreement": "The slab's 4 methods with dispersion agree on the sign, and span 0.14 eV, or 48% of r²SCAN+rVV10's value. RPBE, without dispersion, has the opposite sign to r²SCAN+rVV10.", "zero_point_term_to_add_eV": {"r²SCAN+rVV10": 0.02}}, {"quantity": "reaction energy", "definition": "The energy of the products apart less that of the reactants apart. It's negative where the step releases energy. The surface after was relaxed from this path's end, and may not be in its lowest form.", "eV": {"r²SCAN+rVV10": 0.84, "CCSD(T) on a cluster": 0.73, "HSE06-D3(BJ)": 0.59, "rev-vdW-DF2": 0.73, "RPBE": 1.19, "ωB97M-V": 0.81}, "agreement": "The slab's 4 methods with dispersion agree on the sign, and span 0.25 eV, or 30% of r²SCAN+rVV10's value. RPBE, without dispersion, has the same sign as r²SCAN+rVV10.", "zero_point_term_to_add_eV": {"r²SCAN+rVV10": -0.03}}, {"quantity": "reaction energy before anything leaves", "definition": "The energy of the path's end less that of the reactants apart.", "eV": {"r²SCAN+rVV10": 0.83, "CCSD(T) on a cluster": 0.7, "HSE06-D3(BJ)": 0.55, "rev-vdW-DF2": 0.75, "RPBE": 1.76, "ωB97M-V": 0.76}, "agreement": "The slab's 4 methods with dispersion agree on the sign, and span 0.28 eV, or 34% of r²SCAN+rVV10's value. RPBE, without dispersion, has the same sign as r²SCAN+rVV10.", "zero_point_term_to_add_eV": {"r²SCAN+rVV10": 0.01}}, {"quantity": "desorption energy of what leaves", "definition": "The energy of the products apart less that of the path's end. It includes the surface's relaxation afterwards, and no barrier to it was searched for.", "eV": {"r²SCAN+rVV10": 0.02, "CCSD(T) on a cluster": 0.03, "HSE06-D3(BJ)": 0.03, "rev-vdW-DF2": -0.02, "RPBE": -0.57, "ωB97M-V": 0.05}, "agreement": "The slab's 4 methods with dispersion lie on both sides of zero, and span 0.07 eV.", "zero_point_term_to_add_eV": {"r²SCAN+rVV10": -0.04}}], "rate_constants": {"about": "log₁₀ of rates in s⁻¹ over one saddle at one site, by harmonic transition-state theory. Each takes its method's energies, and r²SCAN+rVV10's quantum vibrations of the atoms that the zero-point terms cover, with those under 50 cm⁻¹ raised to that. The spread is that of the methods with dispersion. It isn't the whole error, since tunnelling, other paths, anharmonic motion and the other atoms' entropy are left out. None is given where a barrier is too low for the theory, or from a molecule that the method binds by under 3kT. They haven't been checked against measurements, and aren't rates of growth or etching.", "tables": [{"of": "From the gas over saddle 2. It's for a free site and an ideal gas at 1 Torr, and holds while adsorbed molecules mostly desorb again. None is given where they would mostly fill the site.", "rates": [{"celsius": 100, "log10_per_second": {"r²SCAN+rVV10": -20.1, "CCSD(T) on a cluster": -22.0, "HSE06-D3(BJ)": -18.0, "rev-vdW-DF2": -18.2, "RPBE": -34.2, "ωB97M-V": -21.7}, "spread_in_decades": 4.0}, {"celsius": 200, "log10_per_second": {"r²SCAN+rVV10": -15.6, "CCSD(T) on a cluster": -17.1, "HSE06-D3(BJ)": -13.9, "rev-vdW-DF2": -14.1, "RPBE": -26.7, "ωB97M-V": -16.8}, "spread_in_decades": 3.2}, {"celsius": 300, "log10_per_second": {"r²SCAN+rVV10": -12.7, "CCSD(T) on a cluster": -13.9, "HSE06-D3(BJ)": -11.3, "rev-vdW-DF2": -11.4, "RPBE": -21.8, "ωB97M-V": -13.7}, "spread_in_decades": 2.6}, {"celsius": 400, "log10_per_second": {"r²SCAN+rVV10": -10.5, "CCSD(T) on a cluster": -11.6, "HSE06-D3(BJ)": -9.4, "rev-vdW-DF2": -9.5, "RPBE": -18.3, "ωB97M-V": -11.4}, "spread_in_decades": 2.2}]}, {"of": "From the path's start over saddle 2. The molecule can desorb instead, so this doesn't rank gases by how readily they react.", "rates": [{"celsius": 100, "log10_per_second": {"r²SCAN+rVV10": -12.1, "CCSD(T) on a cluster": -15.2, "HSE06-D3(BJ)": -11.8, "rev-vdW-DF2": -10.4, "RPBE": null, "ωB97M-V": -15.0}, "spread_in_decades": 4.8}, {"celsius": 200, "log10_per_second": {"r²SCAN+rVV10": -7.0, "CCSD(T) on a cluster": -9.4, "HSE06-D3(BJ)": -6.7, "rev-vdW-DF2": -5.6, "RPBE": null, "ωB97M-V": -9.3}, "spread_in_decades": 3.8}, {"celsius": 300, "log10_per_second": {"r²SCAN+rVV10": -3.6, "CCSD(T) on a cluster": -5.6, "HSE06-D3(BJ)": -3.4, "rev-vdW-DF2": -2.5, "RPBE": null, "ωB97M-V": -5.5}, "spread_in_decades": 3.1}, {"celsius": 400, "log10_per_second": {"r²SCAN+rVV10": -1.3, "CCSD(T) on a cluster": -3.0, "HSE06-D3(BJ)": -1.1, "rev-vdW-DF2": -0.3, "RPBE": null, "ωB97M-V": -2.9}, "spread_in_decades": 2.7}]}]}, "notes": ["A separate search over sites and conformers found no product of this equation alone that lies more than 0.05 eV below this path's."], "states": {"about": "All of these are r²SCAN+rVV10's, unless a key names another method. An atom's number is its place in the cell, and a bonded neighbour is any atom within about 1.3 times the sum of the covalent radii, which at a saddle can be a mere contact. Energies count from the surface before the step, with any arriving gas far away. An imaginary wavenumber is from DFT's curvature along a direction that the optimiser's model gave, so its size is a lower limit. Stiff vibrations are the harmonic ones above 1300 cm⁻¹, of the atoms around the reacting bonds alone. Bader's charges are left out where their basins were doubtful, and on a slab with covalent bonds between like atoms, where their signs can mislead. Löwdin's are on another scale, and are too positive by the electrons that their orbitals miss, as their mean shows. A slab's gap and edges are those of the whole thin slab at its k-points, surface states and underside included, so they aren't the material's own. Those points omit Γ, so they can overstate even the slab's gap, and serve only to compare states. Where a molecule has no bound empty level, its LUMO is a state of its box. The dipole is the whole cell's, and is positive where its positive end is on top.", "in_order": [{"state": "the surface before the step", "is": "a minimum", "lengths_Å": {"Si55–H79": 1.49}, "stiff_vibrations_per_cm": [2155, 2161], "bonded_neighbours_Å": {"Si55": "H79 1.49, Si42 2.36, Si47 2.36, Si54 2.41", "H79": "Si55 1.49"}, "loewdin_charges_e": {"Si55": 0.15, "H79": -0.04, "mean of all atoms": 0.04}, "gap_eV": {"r²SCAN+rVV10": 1.69, "HSE06-D3(BJ)": 2.12}, "band_edges_from_the_vacuum_eV": {"r²SCAN+rVV10": {"highest_filled": -5.24, "lowest_empty": -3.56}, "HSE06-D3(BJ)": {"highest_filled": -5.49, "lowest_empty": -3.37}}, "dipole_e_Å": 0.04}, {"state": "the arriving gas", "is": "a molecule of SiC₃H₉Cl", "lengths_Å": {"Si81–Cl94": 2.08}, "bonded_neighbours_Å": {"Si81": "C86 1.86, C90 1.86, C82 1.86, Cl94 2.08", "Cl94": "Si81 2.08"}, "loewdin_charges_e": {"Si81": 1.26, "Cl94": -0.31, "mean of all atoms": 0.04}, "homo_lumo_gap_eV": {"r²SCAN+rVV10": 7.09, "HSE06-D3(BJ)": 7.36}}, {"state": "the path's start", "is": "a minimum", "energy_eV": -0.29, "lengths_Å": {"H79–Cl94": 2.99, "Si81–Si55": 4.58, "Si55–H79": 1.49, "Si81–Cl94": 2.09}, "bonded_neighbours_Å": {"Si55": "H79 1.49, Si42 2.35, Si47 2.35, Si54 2.40", "H79": "Si55 1.49", "Si81": "C90 1.86, C82 1.86, C86 1.86, Cl94 2.09", "Cl94": "Si81 2.09"}, "loewdin_charges_e": {"Si55": 0.16, "H79": -0.07, "Si81": 1.24, "Cl94": -0.3, "mean of all atoms": 0.04}, "gap_eV": {"r²SCAN+rVV10": 1.68, "HSE06-D3(BJ)": 2.12}, "dipole_e_Å": 0.32}, {"state": "saddle 1", "is": "a saddle", "energy_eV": 1.33, "lengths_Å": {"H79–Cl94": 2.61, "Si81–Si55": 3.18, "Si55–H79": 1.58, "Si81–Cl94": 2.83}, "angles_deg": {"Si55–H79–Cl94": 102, "Si81–Cl94–H79": 35, "H79–Si55–Si81": 10, "Cl94–Si81–Si55": 67}, "imaginary_wavenumber_per_cm": 90, "bonded_neighbours_Å": {"Si55": "H79 1.58, Si42 2.32, Si47 2.34, Si54 2.39", "H79": "Si55 1.58, Si81 1.65", "Si81": "H79 1.65, C86 1.85, C82 1.85, C90 1.87", "Cl94": "none"}, "loewdin_charges_e": {"Si55": 0.29, "H79": -0.13, "Si81": 1.25, "Cl94": -0.58, "mean of all atoms": 0.04}, "gap_eV": {"r²SCAN+rVV10": 1.57, "HSE06-D3(BJ)": 2.01}, "dipole_e_Å": 0.34}, {"state": "intermediate 1", "is": "a minimum", "energy_eV": 1.28, "lengths_Å": {"H79–Cl94": 2.78, "Si81–Si55": 3.16, "Si55–H79": 1.63, "Si81–Cl94": 3.39}, "other_bonds_since_the_reactants": "H79–Si81 formed"}, {"state": "saddle 2", "is": "a saddle", "energy_eV": 1.56, "lengths_Å": {"H79–Cl94": 1.88, "Si81–Si55": 2.67, "Si55–H79": 1.72, "Si81–Cl94": 3.19}, "angles_deg": {"Si55–H79–Cl94": 138, "Si81–Cl94–H79": 28, "H79–Si55–Si81": 41, "Cl94–Si81–Si55": 69}, "imaginary_wavenumber_per_cm": 576, "bonded_neighbours_Å": {"Si55": "H79 1.72, Si42 2.36, Si47 2.36, Si54 2.42, Si81 2.67", "H79": "Si55 1.72, Si81 1.77", "Si81": "H79 1.77, C82 1.86, C86 1.86, C90 1.87, Si55 2.67", "Cl94": "none"}, "loewdin_charges_e": {"Si55": 0.12, "H79": 0.07, "Si81": 1.12, "Cl94": -0.51, "mean of all atoms": 0.04}, "gap_eV": {"r²SCAN+rVV10": 1.64, "HSE06-D3(BJ)": 2.08}, "dipole_e_Å": 0.33}, {"state": "the path's end", "is": "a minimum", "energy_eV": 0.83, "lengths_Å": {"H79–Cl94": 1.29, "Si81–Si55": 2.4, "Si55–H79": 2.78, "Si81–Cl94": 3.76}, "bonded_neighbours_Å": {"Si55": "Si47 2.38, Si42 2.39, Si81 2.40, Si54 2.41", "H79": "Cl94 1.29", "Si81": "C86 1.87, C90 1.88, C82 1.88, Si55 2.40", "Cl94": "H79 1.29"}, "loewdin_charges_e": {"Si55": -0.07, "H79": 0.23, "Si81": 0.95, "Cl94": -0.15, "mean of all atoms": 0.04}, "gap_eV": {"r²SCAN+rVV10": 1.69, "HSE06-D3(BJ)": 2.12}, "dipole_e_Å": 0.22}, {"state": "the surface after the step", "is": "a minimum", "lengths_Å": {"Si81–Si55": 2.37}, "bonded_neighbours_Å": {"Si55": "Si81 2.37, Si47 2.37, Si42 2.37, Si54 2.41", "Si81": "C86 1.87, C82 1.87, C90 1.88, Si55 2.37"}, "loewdin_charges_e": {"Si55": -0.04, "Si81": 0.98, "mean of all atoms": 0.04}, "gap_eV": {"r²SCAN+rVV10": 1.69, "HSE06-D3(BJ)": 2.12}, "band_edges_from_the_vacuum_eV": {"r²SCAN+rVV10": {"highest_filled": -4.93, "lowest_empty": -3.24}, "HSE06-D3(BJ)": {"highest_filled": -5.19, "lowest_empty": -3.06}}, "dipole_e_Å": 0.25}, {"state": "the leaving gas", "is": "a molecule of HCl", "lengths_Å": {"H79–Cl94": 1.28}, "stiff_vibrations_per_cm": [2970], "bonded_neighbours_Å": {"H79": "Cl94 1.28", "Cl94": "H79 1.28"}, "loewdin_charges_e": {"H79": 0.28, "Cl94": -0.19, "mean of all atoms": 0.05}, "homo_lumo_gap_eV": {"r²SCAN+rVV10": 7.77, "HSE06-D3(BJ)": 8.29}}]}, "structures": {"about": "Positions in Å of the reacting groups and the atoms that hold them, with the vacuum along +z. The slab is periodic in its plane, so two bonded atoms may be printed a cell apart. The minima and saddles are r²SCAN+rVV10's.", "the path's start": "Si42 6.87 9.43 13.74; Si47 9.59 12.15 13.72; Si54 10.38 8.65 14.93; Si55 8.68 10.35 14.93; H79 8.35 10.70 16.33; Si81 6.87 12.01 18.79; C82 5.78 12.73 20.11; H83 6.39 13.26 20.86; H84 5.07 13.44 19.69; H85 5.22 11.95 20.63; C86 7.80 13.35 17.90; H87 8.59 13.75 18.55; H88 8.28 12.98 16.99; H89 7.15 14.18 17.62; C90 8.02 10.72 19.47; H91 8.63 10.27 18.69; H92 8.69 11.16 20.21; H93 7.46 9.91 19.96; Cl94 5.59 11.05 17.44", "saddle 1": "Si42 6.82 9.43 13.76; Si47 9.60 12.19 13.73; Si54 10.44 8.60 14.89; Si55 8.74 10.28 14.77; H79 8.36 10.49 16.29; Si81 8.17 11.21 17.76; C82 7.12 10.17 18.88; H83 7.60 10.10 19.86; H84 6.12 10.58 18.97; H85 7.03 9.16 18.47; C86 7.92 13.04 17.61; H87 8.62 13.56 18.27; H88 8.11 13.37 16.59; H89 6.89 13.32 17.86; C90 9.97 10.89 18.19; H91 10.65 11.35 17.47; H92 10.18 11.32 19.17; H93 10.19 9.82 18.24; Cl94 5.83 11.11 16.16", "saddle 2": "Si42 6.86 9.42 13.74; Si47 9.59 12.17 13.75; Si54 10.40 8.59 14.92; Si55 8.70 10.32 14.91; H79 7.53 10.70 16.11; Si81 8.60 10.92 17.51; C82 7.77 9.60 18.51; H83 8.12 9.66 19.55; H84 6.68 9.70 18.50; H85 8.03 8.60 18.14; C86 8.08 12.68 17.80; H87 8.62 13.08 18.66; H88 8.33 13.30 16.94; H89 7.01 12.75 17.97; C90 10.44 10.78 17.80; H91 11.05 11.42 17.15; H92 10.59 11.13 18.82; H93 10.81 9.76 17.73; Cl94 5.68 10.98 16.22", "the path's end": "Si42 6.90 9.44 13.79; Si47 9.57 12.13 13.74; Si54 10.38 8.62 14.91; Si55 8.71 10.35 15.06; H79 6.25 10.54 16.33; Si81 8.77 10.80 17.41; C82 8.00 9.37 18.35; H83 8.17 9.53 19.42; H84 6.93 9.25 18.20; H85 8.50 8.44 18.08; C86 8.03 12.47 17.83; H87 8.17 12.67 18.90; H88 8.55 13.26 17.28; H89 6.97 12.55 17.61; C90 10.57 10.85 17.94; H91 11.13 11.67 17.49; H92 10.58 11.00 19.02; H93 11.10 9.92 17.72; Cl94 5.06 10.73 16.81"}, "run_times": ["search for the step's paths with the learned potential PET-MAD and D3(BJ) (94 atoms): 4,409 s on 16 vCPUs (AMD EPYC).", "first guesses at the step's saddles with the learned potential PET-MAD and D3(BJ) (94 atoms): 220 s on 16 vCPUs (Intel Xeon).", "searches for saddles and their ends with a learned potential, and not DFT, 3 runs (94 atoms): 15 to 407 s each on one shared H100.", "turning groups about their bonds, with no energies: 2 s on 4 vCPUs (AMD EPYC).", "relaxations with a learned potential, and not DFT, 2 runs (92 to 94 atoms): 23 to 35 s each on one shared H100.", "checks of the proposed structures with the learned potential PET-MAD and D3(BJ), 2 runs (94 atoms): 24 to 67 s each on 8 vCPUs (AMD EPYC, Intel Xeon).", "r²SCAN+rVV10 relaxation in our DFT code, with the learned potential PET-MAD choosing the steps, 9 runs (80 to 94 atoms): 26 to 58 s each on 16 vCPUs (AMD EPYC).", "r²SCAN+rVV10 single point in our DFT code, with a search for lower electronic states, 14 runs (80 to 94 atoms): 50 to 145 s each on 16 vCPUs (AMD EPYC, Intel Xeon).", "r²SCAN+rVV10 relaxation of a molecule in our DFT code, with the learned potential PET-MAD choosing the steps, 2 runs (2 to 14 atoms): 22 s each on 8 vCPUs (AMD EPYC).", "r²SCAN+rVV10 single point of a molecule in our DFT code, with a search for lower electronic states, 2 runs (2 to 14 atoms): 27 to 30 s each on 8 vCPUs (AMD EPYC).", "r²SCAN+rVV10 search for saddles and their ends in our DFT code, with the learned potential PET-MAD choosing the steps (94 atoms): 588 s on 16 vCPUs (AMD EPYC).", "search for the lowest product with the learned potential PET-MAD and D3(BJ) (94 atoms): 350 s on 16 vCPUs (AMD EPYC).", "rev-vdW-DF2 single point of a molecule in our DFT code, with a search for lower electronic states, 2 runs (2 to 14 atoms): 14 to 29 s each on 8 vCPUs (AMD EPYC).", "RPBE single point of a molecule in our DFT code, with a search for lower electronic states, 2 runs (2 to 14 atoms): 9 to 21 s each on 8 vCPUs (AMD EPYC).", "HSE06-D3(BJ) single point of a molecule in our DFT code, with a search for lower electronic states, 2 runs (2 to 14 atoms): 16 to 35 s each on 8 vCPUs (AMD EPYC).", "ωB97M-V single point of a molecule in our DFT code, with a search for lower electronic states, 2 runs (2 to 14 atoms): 38 to 110 s each on 8 vCPUs (AMD EPYC).", "rev-vdW-DF2 single point in our DFT code, with a search for lower electronic states (80 atoms): 31 s on 16 vCPUs (AMD EPYC).", "RPBE single point in our DFT code, with a search for lower electronic states (80 atoms): 25 s on 16 vCPUs (AMD EPYC).", "HSE06-D3(BJ) single point in our DFT code, with a search for lower electronic states (80 atoms): 15 s on one H200.", "ωB97M-V single point in our DFT code, with a search for lower electronic states (80 atoms): 31 s on one H200.", "rev-vdW-DF2 single points on 5 structures in our DFT code, with a search for lower electronic states (94 atoms): 248 s on 16 vCPUs (AMD EPYC).", "RPBE single points on 5 structures in our DFT code, with a search for lower electronic states (94 atoms): 216 s on 16 vCPUs (AMD EPYC).", "HSE06-D3(BJ) single points on 5 structures in our DFT code, with a search for lower electronic states (94 atoms): 71 s on one H200.", "ωB97M-V single points on 5 structures in our DFT code, with a search for lower electronic states (94 atoms): 175 s on one H200.", "r²SCAN+rVV10 force constants by finite differences in our DFT code, 6 runs (80 to 94 atoms): 186 to 1,530 s each on 16 vCPUs (AMD EPYC, Intel Xeon).", "r²SCAN+rVV10 force constants by finite differences in our DFT code, 2 runs (2 to 14 atoms): 32 to 352 s each on 8 vCPUs (AMD EPYC).", "single points of a molecule or a capped cluster in HSE06-D3(BJ), ωB97M-V, r²SCAN+rVV10, in a triple-zeta basis, in our DFT code, 8 runs (2 to 28 atoms): 5 to 40 s each on 8 vCPUs (AMD EPYC).", "CCSD(T) of a molecule or a capped cluster in a triple-zeta basis, with MP2 in a quadruple-zeta one, in our DFT code, 3 runs (2 to 14 atoms): 8 to 84 s each on 8 vCPUs (AMD EPYC).", "CCSD(T) of a molecule or a capped cluster in a triple-zeta basis, with MP2 in a quadruple-zeta one, in our DFT code, 5 runs (26 to 28 atoms): 249 to 339 s each on 16 vCPUs (AMD EPYC)."]}